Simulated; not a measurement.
{"formula": "Cs2TeO4", "space_group": "Pnma", "property": "Bader charges", "method": {"name": "r²SCAN, with Bader's analysis of the density", "program": "our DFT code", "known_error": "In our tests on over 100 crystals, our DFT code's and VASP's mean charges of an element differed by 0.01 e in the median, and by about 0.3 e at most, in perchlorates, where our DFT code's match a calculation with all the electrons."}, "notes": ["A Bader charge is not an oxidation state: in a salt it's usually smaller, and in an alloy it also counts how the atoms share the space.", "Our own script averages the atoms' charges, and gives any maximum of the density on a bond between two like atoms of a non-metal or metalloid to those atoms.", "The values leave out spin–orbit coupling.", "The remaining notes are on the crystal's structure and ground state.", "The gap in r²SCAN is typically 20 to 30% too narrow, by our tests."], "caution": "The crystal's structure or ground state is in some doubt; see the notes after the results.", "structure": {"cell": {"a": 8.554, "b": 6.673, "c": 11.719}, "sites": [["Cs", "4c", 0.0028, 0.25, 0.2121], ["Cs", "4c", 0.3317, 0.25, 0.9169], ["Te", "4c", 0.2799, 0.25, 0.5791], ["O", "4c", 0.1946, 0.25, 0.4361], ["O", "4c", 0.4924, 0.25, 0.5733], ["O", "8d", 0.2099, 0.0271, 0.6534]], "relaxed_in": "r²SCAN", "starting_structure": "a calculated one from the Materials Project"}, "values": {"mean_charges_e": {"Cs": 0.9, "Te": 3.09, "O": -1.22}, "mean_basin_volumes_Å3": {"Cs": 36.6, "Te": 13.0, "O": 20.3}}, "ground_state": {"method": "r²SCAN", "program": "our DFT code", "energy_above_hull_meV_per_atom": 0, "magnetic_order": "none"}, "notes_on_the_results": {"notes": ["The remaining notes are on the crystal's structure and ground state.", "Only estimates put some other structures of this formula higher, so one may still be lower. They rest partly on a stored DFT result in our DFT code's r²SCAN+rVV10, shifted by a fit to the scale of our DFT code's r²SCAN, and partly on a structure that a learned potential relaxed, and DFT didn't."]}, "run_times": {"this_property": ["Our DFT code, r²SCAN single point with Bader charges (28 atoms, 72 k-points): 24 s on 16 vCPUs (AMD EPYC)."]}}